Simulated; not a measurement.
{"subject": "Diffusion of one P adatom on bare NiSi(010), in the setting Pnma, whose b is the shortest axis", "series": ["Adatoms on bare NiSi(010), in the setting Pnma, whose b is the shortest axis, in which the adatom changes", "P adatoms on bare faces of compounds and semiconductors, in which the substrate changes"], "substrate": "The cell has Ni₄₀Si₄₀ and one adatom, in 10.18 × 11.09 Å at 90°, and is 22.1 Å high. The slab was cut from the bulk crystal, with 5 atomic layers. The lowest 2 are held at the bulk's places. Its lattice constants are r²SCAN+rVV10's. This five-layer slab takes a (1×2) distortion of up to 0.5 Å, which is calculated and not a measured one, and an adsorbate can change it. So a structure in which the slab's atoms have moved far can count some of that gain as binding. The clean slab was relaxed in each semilocal method, also from one random shake, which found nothing lower by over 0.02 eV.", "method": {"r²SCAN+rVV10": "Plane-wave PAW in the DFT code, with a cutoff of 510 eV (the middle of a smooth one), 3 × 3 k-points centred on Γ, Gaussian smearing of 0.15 eV extrapolated to zero, and a dipole correction. Sites and saddles were run without spin, unless a test of each found a lower magnetic state. Each site and saddle is converged to 0.03 eV/Å on DFT's own forces, and each saddle's DFT curvature along its path is negative or nearly zero, unless a doubt says otherwise. Forces had an SCF tolerance of 1e-6 eV an atom, which is looser than the default. Each energy had the default, and the program's search for lower electronic states.", "rev-vdW-DF2": "Converged in the same way in the same cell, with a cutoff of 420 eV. Its points began at r²SCAN+rVV10's, and it had no search of its own for other sites or paths.", "RPBE": "Converged in the same way in the same cell, with a cutoff of 420 eV. Its points began at r²SCAN+rVV10's, and it had no search of its own for other sites or paths.", "search": "The learned potential PET-OMat-S v1.0.0 and then PET-MAD-S v1.6.0, corrected to this case's 74 r²SCAN+rVV10 points, proposed the structures. From 25 unlike places it found 12 sites and traced 33 paths between sites. Exchange with the surface's atoms isn't covered. Every energy here is DFT's, but which sites a saddle joins, and the stability of each point in other directions, rest on that corrected potential.", "left_out": "The energies have no zero-point or thermal part, and no spin–orbit coupling. The cell is neutral, and the surface has no defects but those named."}, "known_errors": ["Against 87 measured barriers on flat faces, mostly of metals, r²SCAN+rVV10's median error is 26% (0.08 eV), more often too high than too low, which misses our mark of 20%. Between cases that share an adatom or a substrate and differ by over 0.1 eV, it has the right order in 169 of 186 pairs, with a mean error of 47% of the mean difference. The measurements have errors too, and those of different laboratories sometimes differ severalfold. Only 9 of them aren't on metals (Ge(001), Si(001), TiO2(110), graphene), and there the median error is 31% (0.09 eV), or 26% in PBEsol.", "Against 26 measured adsorption energies of metal atoms, nearly all on metals, r²SCAN+rVV10's median error is 26% (0.53 eV; always guessing the measured median gives 15%), and it binds too strongly in 21. That misses our mark of 10%.", "A harder search from other starts, begun on another potential, was made for 19 random cases of this sort (4 slower ones, on the less symmetric faces above all, had not ended, and may do worse). It changed 1 of 18 barriers by over 0.03 eV (+0.12 eV), and 3 more had a value in only one of the searches. Rearranged structures are only met by chance, and it met one over 0.1 eV below the usual search's lowest in 4 of those cases. In one its lowest site was 0.1 eV (3%) lower.", "Thicker or wider slabs of this sort weren't tried with an adatom."], "meanings": "An adsorption energy is from the clean slab and the free atom, and is negative where the atom binds. A barrier for hopping is the highest saddle on the lowest route that was found from the adatom's lowest site to a copy of it, less that site's energy. A structure counts as rearranged, and not as a site, if an atom of the slab has left its place, or if the adatom lies over 2 Å below where it would touch the slab from above (by covalent radii).", "doubts": ["Some of these results are doubtful; see the notes after them."], "energies_eV": {"barrier for hopping, in the easiest direction": {"r²SCAN+rVV10": 0.895, "rev-vdW-DF2": 0.772, "RPBE": 0.73}, "barrier for hopping, in any other direction": {"r²SCAN+rVV10": 1.387, "rev-vdW-DF2": 1.156, "RPBE": 1.07}, "adsorption energy": {"r²SCAN+rVV10": -4.892, "rev-vdW-DF2": -4.781, "RPBE": -4.17}}, "agreement_between_methods": ["The barrier for hopping spans 0.165 eV among these 3 methods, or 21% of their mean size.", "The adsorption energy spans 0.722 eV among these 3 methods, or 16% of their mean size.", "They agree on the sign of each energy that more than one of them gives."], "rates_per_second": {"about": "At 25, 100, 250 and 400 °C, for crossing one copy of that saddle from the site that its barrier counts from, by transition-state theory with no tunnelling or recrossing. Every method takes r²SCAN+rVV10's prefactors, which treat the adatom alone, on a held slab, as a quantum harmonic oscillator. The prefactors haven't been checked against measurements, and an error of 0.1 eV in a barrier changes a rate 49-fold at 25 °C and 5.6-fold at 400 °C.", "hopping, in the easiest direction": {"prefactor": "7.2e12, 7.1e12, 7.0e12, 6.9e12 (from vibrations of 6.3, 8.4 and 10.3 THz at the site, and 7.9 and 10.1 THz across the saddle)", "r²SCAN+rVV10": "5.4e-3, 5.8e0, 1.7e4, 1.4e6", "rev-vdW-DF2": "6.4e-1, 2.7e2, 2.5e5, 1.1e7", "RPBE": "3.3e0, 9.8e2, 6.5e5, 2.4e7", "fastest_over_slowest": "6.2e2, 1.7e2, 39, 17"}, "hopping, in any other direction": {"prefactor": "8.6e12, 8.4e12, 8.2e12, 8.1e12 (from vibrations of 6.3, 8.4 and 10.3 THz at the site, and 7.1 and 9.6 THz across the saddle)", "r²SCAN+rVV10": "3.1e-11, 1.5e-6, 3.6e-1, 3.3e2", "rev-vdW-DF2": "2.5e-7, 2.0e-3, 6.0e1, 1.8e4", "RPBE": "7.1e-6, 3.0e-2, 4.0e2, 7.9e4", "fastest_over_slowest": "2.3e5, 1.9e4, 1.1e3, 2.4e2"}}, "routes_in_r²SCAN+rVV10": {"barrier for hopping, in the easiest direction": "On the corrected potential the route has 4 moves, of 1.3, 2.0, 1.3 and 2.0 Å, and advances by (-5.1, 0.0) Å.", "barrier for hopping, in any other direction": "On the corrected potential the route has 13 moves, of 2.0, 1.7, 1.3, 0.4, 0.4, 0.2, 2.0, 2.7, 0.4, 0.4, 1.3, 1.7 and 1.3 Å, and advances by (0.0, -11.1) Å. A move of under 0.3 Å is the surface's own rearrangement, such as a dimer's flip."}, "sites_and_saddles_in_r²SCAN+rVV10": {"lowest site": {"nearest_neighbours_A": "1 Si at 2.20, 1 Ni at 2.26, 1 Si at 2.27", "height_over_the_clean_slab's_outermost_atom_A": 1.27, "most_displaced_atom_of_the_slab": "Si, by 0.42 Å", "adatom's_Bader_charge_e": -1.09, "adatom's_Hirshfeld_moment_muB": 0.0, "change_in_the_work_function_eV": 0.19, "atoms_around_the_adatom_A": "P 0.00 0.00 0.00; Si 1.82 -0.37 -1.17; Ni -0.04 -1.84 -1.30; Si -0.87 1.71 -1.20; Ni 0.08 0.30 -2.85; Si -1.59 -1.24 -2.86; Si -3.43 -0.39 -1.27; Ni 2.53 -2.50 -1.42; Ni -2.60 -2.53 -1.35; Ni -2.46 0.96 -2.83; Si 0.96 2.47 -2.85; Ni 2.63 0.96 -2.86; Ni -0.05 3.83 -1.42"}, "saddle of the hop in the easiest direction": {"energy_over_the_lowest_site_eV": 0.895, "nearest_neighbours_A": "1 Si at 2.23, 1 Si at 2.26", "height_over_the_clean_slab's_outermost_atom_A": 1.62, "most_displaced_atom_of_the_slab": "Si, by 0.47 Å", "adatom's_Bader_charge_e": -1.13, "adatom's_Hirshfeld_moment_muB": 0.0, "change_in_the_work_function_eV": 0.27, "adatom's_rough_share_of_the_motion_along_the_path": 0.85, "atoms_around_the_adatom_A": "P 0.00 0.00 0.00; Si 0.89 -1.25 -1.61; Si -1.46 0.73 -1.56; Ni 1.75 2.09 -1.62; Ni -0.77 -2.80 -1.68; Ni -0.62 -0.61 -3.34; Ni -0.75 2.89 -1.75; Si 0.25 1.57 -3.26; Ni 1.93 0.04 -3.27; Si 3.58 0.77 -1.65; Ni 1.78 -3.38 -1.75"}, "saddle of the hop in another direction": {"energy_over_the_lowest_site_eV": 1.387, "nearest_neighbours_A": "1 Ni at 2.20, 1 Ni at 2.21", "height_over_the_clean_slab's_outermost_atom_A": 1.54, "most_displaced_atom_of_the_slab": "Si, by 0.91 Å, with its neighbours 1 Ni at 2.22, 1 Ni at 2.45, 1 Ni at 2.48, 1 Si at 2.53, 1 P at 2.53, 1 Ni at 2.58 Å", "adatom's_Bader_charge_e": -0.3, "adatom's_Hirshfeld_moment_muB": 0.0, "change_in_the_work_function_eV": 0.13, "adatom's_rough_share_of_the_motion_along_the_path": 0.82, "atoms_around_the_adatom_A": "P 0.00 0.00 0.00; Ni 1.55 0.20 -1.55; Ni -1.14 -0.84 -1.70; Si 0.66 -2.07 -1.29; Si -1.75 1.39 -1.42; Si 0.78 2.64 -1.55; Si -0.02 0.25 -3.27; Ni -3.60 0.02 -1.64; Si 3.42 1.57 -1.55; Si 2.46 -1.53 -2.98; Ni -0.89 2.36 -3.35"}, "other site 1": {"energy_over_the_lowest_site_eV": 0.46, "nearest_neighbours_A": "1 Ni at 2.27, 1 Si at 2.27, 1 Si at 2.38, 1 Ni at 2.59", "height_over_the_clean_slab's_outermost_atom_A": 0.85, "most_displaced_atom_of_the_slab": "Ni, by 0.23 Å", "adatom's_Bader_charge_e": -0.81, "adatom's_Hirshfeld_moment_muB": 0.0, "change_in_the_work_function_eV": -0.01, "atoms_around_the_adatom_A": "P 0.00 0.00 0.00; Ni 1.06 1.84 -0.79; Si 0.24 -2.12 -0.78; Si -2.17 0.59 -0.78; Ni 1.20 -0.42 -2.25; Si -0.43 1.26 -2.41; Ni -1.31 -1.02 -2.34; Si 2.94 0.59 -0.75; Ni -1.42 2.85 -0.97; Ni -1.45 -3.59 -0.88; Si 2.12 -2.62 -2.32"}}, "clean_surface": {"work_function_eV": {"r²SCAN+rVV10": 4.83, "rev-vdW-DF2": 4.97, "RPBE": 4.65}, "top_layer's_d_band_centre_from_the_Fermi_level_eV": {"r²SCAN+rVV10": {"Ni": -1.93}}}, "free_atom": {"moment_muB": {"r²SCAN+rVV10": 3.0, "rev-vdW-DF2": 3.0, "RPBE": 3.0}}, "notes_on_the_results": {"doubts": ["At the lowest site an atom far from the adatom has moved by 0.4 Å, so its energy probably depends on the cell's size.", "At the saddle of the hop in the easiest direction an atom far from the adatom has moved by 0.5 Å, so its energy probably depends on the cell's size.", "At the saddle of the hop in another direction an atom far from the adatom has moved by 0.8 Å, so its energy probably depends on the cell's size."]}, "run_times": ["r²SCAN+rVV10 relaxation of a clean slab (80 atoms): 416 s on 16 vCPUs (AMD EPYC).", "search for sites and paths on the learned potential PET-OMat-S v1.0.0 (81 atoms): 956 s on 8 vCPUs (AMD EPYC).", "r²SCAN+rVV10 single points that steer the search in the DFT code, 15 runs (81 atoms): 10 to 24 s each on one H100.", "search for sites and paths on the learned potential PET-MAD-S v1.6.0, corrected to the DFT points so far, 6 runs (81 atoms): 556 to 1,477 s each on 16 vCPUs (AMD EPYC, Intel Xeon).", "r²SCAN+rVV10 points that settle a minimum, and its search for lower states, in the DFT code, 3 runs (81 atoms): 40 to 60 s each on one H100.", "r²SCAN+rVV10 points that settle a saddle, and its search for lower states, in the DFT code, 5 runs (81 atoms): 47 to 61 s each on one H100.", "r²SCAN+rVV10 single point of a clean slab, with the search for lower states, in the DFT code (80 atoms): 361 s on 16 vCPUs (AMD EPYC).", "r²SCAN+rVV10 states of a free atom in the DFT code (1 atoms): 63 s on 8 vCPUs (AMD EPYC).", "r²SCAN+rVV10 single points for the adatom's vibrations in the DFT code, 3 runs (81 atoms): 21 to 23 s each on one H100.", "rev-vdW-DF2 relaxation of a clean slab, 2 runs (80 atoms): 69 to 359 s each on 16 vCPUs (AMD EPYC).", "rev-vdW-DF2 single point of a clean slab, with the search for lower states, in the DFT code (80 atoms): 268 s on 16 vCPUs (AMD EPYC).", "rev-vdW-DF2 states of a free atom in the DFT code (1 atoms): 26 s on 8 vCPUs (AMD EPYC).", "rev-vdW-DF2 points that settle a minimum, and its search for lower states, in the DFT code, 2 runs (81 atoms): 37 to 49 s each on one H100.", "rev-vdW-DF2 points that settle a saddle, and its search for lower states, in the DFT code, 3 runs (81 atoms): 36 to 43 s each on one H100.", "RPBE relaxation of a clean slab, 2 runs (80 atoms): 72 to 284 s each on 16 vCPUs (AMD EPYC).", "RPBE single point of a clean slab, with the search for lower states, in the DFT code (80 atoms): 242 s on 16 vCPUs (AMD EPYC).", "RPBE states of a free atom in the DFT code (1 atoms): 13 s on 8 vCPUs (AMD EPYC).", "RPBE points that settle a minimum, and its search for lower states, in the DFT code, 2 runs (81 atoms): 32 to 36 s each on one H100.", "RPBE points that settle a saddle, and its search for lower states, in the DFT code, 3 runs (81 atoms): 36 to 61 s each on one H100."]}